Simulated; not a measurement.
{"formula": "Sr4Ce3NpN8", "space_group": "R-3m", "property": "refractive index and optical absorption", "method": {"name": "r²SCAN by independent particles, moved to HSE06's gap, without excitons, local fields, phonons or spin–orbit coupling", "program": "dft", "known_error": "We have no test on magnets, and in our tests on 54 other crystals with direct gaps over 1.2 eV, it missed the refractive index measured below the gap by 3% on average."}, "notes": ["Spin–orbit coupling, which is left out, splits a partly filled f shell, and may change the gap and this spectrum markedly.", "The onsets share the error of HSE06's gap. We have no test on such magnets, and in our tests on four magnetic dioxides of actinides HSE06 missed the measured gap by 0.3 eV on average.", "The remaining notes are on the crystal's structure and ground state.", "A partly filled 5f shell has several states in r²SCAN, and a calculation can end in one that is up to 0.1 eV per atom above the lowest, with another gap and another ranking of the magnetic orders.", "The ground state's moments on neptunium are the spins alone, without the orbital moments that spin–orbit coupling brings. The real moments on neptunium, and their order, may be quite different, or they may vanish.", "r²SCAN puts the filled 5f levels of neptunium too high and the empty ones too low, so the real gap may be much wider than r²SCAN's.", "The ground state's two gaps alone don't show whether spin–orbit coupling has inverted the bands.", "With spin–orbit coupling a gap in r²SCAN is usually too narrow, unless the bands are inverted, so it needn't be nearer the real one than the gap without.", "r²SCAN can choose the wrong magnetic order, or give one to a crystal that really has none."], "caution": "Some of these results are doubtful; see the notes after them.", "values": {"refractive_index_at_long_wavelengths": 2.88, "electronic_permittivity": 8.31, "refractive_index_at_589_nm": 2.8, "refractive_index_at_589_nm_by_polarisation": {"across c": 2.87, "along c": 2.65}, "birefringence_at_long_wavelengths": 0.313, "birefringence_at_589_nm": 0.214, "abbe_number": null, "onset_of_direct_absorption_at_1_per_μm_eV": 1.22, "onset_above_band_gap_eV": 0.04, "onset_of_direct_absorption_at_10_per_μm_eV": 1.31, "direct_absorption_at_589_nm_per_μm": 3.6, "efficiency_of_an_ideal_solar_cell_0.5_μm_thick_by_direct_absorption_percent": 32.0}, "structure": {"cell": {"a": 7.249, "c": 17.963}, "sites": [["Sr", "3a", 0, 0, 0], ["Sr", "9e", 0.5, 0, 0], ["Ce", "9d", 0.5, 0, 0.5], ["Np", "3b", 0, 0, 0.5], ["N", "6c", 0, 0, 0.2353], ["N", "18h", 0.1638, 0.8362, 0.5688]], "relaxed_in": "r²SCAN", "starting_structure": "a calculated one from the Alexandria database"}, "ground_state": {"method": "r²SCAN", "program": "dft", "energy_above_hull_meV_per_atom": 8, "magnetic_order": "ferromagnetic"}, "notes_on_the_results": {"notes": ["Every transition is moved up by 0.71 eV, which makes the least direct gap 1.18 eV, as in HSE06. That is also its band gap. The calculated cell is nearly 4 copies of a smaller one, whose bands it folds together, so the least direct gap here may be an indirect gap of that smaller cell.", "The transition across r²SCAN's least direct gap, at Γ in this cell's folded zone, is weak: its Kane energy 2|p|²/m is 0.05 eV, as a mean over polarisations (0.08 across c and 0.00 along c). That is summed over the 2 transitions within about 0.03 eV of the lowest. The first transition at that point whose mean Kane energy is 1 eV or more lies 1.13 eV higher.", "Up to 8 eV, the mean ε₂, smoothed by 0.1 eV, has peaks of 4.6 at 1.4 eV, 6.7 at 3.0 eV and 7.3 at 4.2 eV.", "Light of 589 nm lies above the direct gap, so the index there is the real part of a complex one, which we haven't tested and which can change fast with the wavelength. The mean index rises by 0.6886 from 656 to 486 nm, for an Abbe number of 2.6, which doesn't count, since the crystal absorbs at or near those wavelengths.", "Sunlight (AM1.5G) offers 41.1 mA/cm² above the band gap of 1.18 eV, of which a film 500 nm thick on a mirror, with no reflection at its front, absorbs 39.4. With only the radiative loss of a perfect absorber with that gap, a film's efficiency would be 32.0%. That is as uncertain as the absorption near the edge.", "The shift exceeds the gap that it corrects, so the strength of the absorption near the edge is uncertain. Where that absorption is strong, the index is uncertain too, even at long wavelengths. In a magnet one shift for all transitions is crude, and those within an ion's own shell, which colour many such crystals, are missing. With Np, spin–orbit coupling could lower the edge by anything from almost nothing to about 1.2 eV, and no value from this spectrum is corrected for that. If p, d or f levels of Np form a band edge, spin–orbit coupling mixes them, which can brighten a weak or forbidden transition, though not one that parity forbids. r²SCAN misplaces the f levels of Ce and Np, so the transitions from or to them are unreliable."]}, "run_times": {"this_property": ["HSE06 single point with band energies, 2 runs (16 atoms, 3×3×3 k-mesh, bands at 4 k-points, spin-polarised): 2.8 to 3.9 min each on 16 vCPUs (Intel Xeon).", "PBEsol+U single point, 6 runs (16 atoms, 2×2×2 k-mesh, spin-polarised): 14 s to 2.8 min each on 4 vCPUs (Intel Xeon), summing to 10 min.", "PBEsol+U search for the lowest filling of the orbitals (16 atoms, 2×2×2 k-mesh, spin-polarised, light settings): 22 s on 4 vCPUs (Intel Xeon).", "r²SCAN single point with independent-particle optics, 2 runs (16 atoms, 196 k-points, spin-polarised): 41 s (1 k-point for the optics, 88 empty bands) and 6.7 min (124 empty bands, k·p interpolation between the k-points) on 16 vCPUs (Intel Xeon).", "Together these used 4.5 vCPU-hours."]}}